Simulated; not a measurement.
{"formula": "Ni2CuIn", "space_group": "Pmmn", "property": "orbital make-up of the electronic states", "method": {"name": "r²SCAN, with Löwdin's projections of the states", "program": "our DFT code", "known_error": "In our tests on 61 crystals, our DFT code and VASP agreed within 0.05 eV on a centre and 1 point on a share nine times in ten, but another choice of orbitals often changes a share by 10 to 60% of itself, and typically moves a centre by 0.1 eV, or by 0.3 for an early metal's d and 0.7 for a metal's p."}, "notes": ["Our DFT code projects the states on free atoms' orbitals, made orthogonal by Löwdin's method, and our own script averages over energy, so counts and shares are approximate.", "A shell's centre is the mean energy of the middle 80% of its filled states, over all its element's atoms, and its marks are the means around their 10% and 90% points. Its count includes its share of the bonds, so a formally empty shell has one too.", "Energies are from the Fermi level, and states are counted down to −12 eV, or −17 for In 5s and In 5p. A shell may have gaps between its marks, so its centre is a mean and needn't be a level. Weight in a distant band can pull a mark far out, and the centre too.", "Densities of states are of both spins, and are converged to about 5%, except beside narrow peaks and in dips. Those at the Fermi level are averaged over about 0.1 eV, so beside a steep edge they take in its tail.", "The rest of the states lies in shells that aren't named, such as most elements' outer s, or in no orbital, as between the atoms. Most metals' empty p shells aren't projected on, so their neighbours' counts and shares take in part of that weight.", "These states are calculated without spin–orbit coupling, which would split In 5p."], "caution": "The crystal's structure or ground state is in some doubt; see the notes after the results.", "values": {"filled_shells": {"Ni 3d": {"electrons_per_atom": 9.0, "centre_eV": -1.56, "lower_mark_eV": -3.3, "upper_mark_eV": -0.6}, "Cu 3d": {"electrons_per_atom": 9.7, "centre_eV": -3.05, "lower_mark_eV": -4.0, "upper_mark_eV": -1.5}, "In 5s": {"electrons_per_atom": 1.3, "centre_eV": -6.66, "lower_mark_eV": -9.0, "upper_mark_eV": -2.5}, "In 5p": {"electrons_per_atom": 2.6, "centre_eV": -3.8, "lower_mark_eV": -7.0, "upper_mark_eV": -1.1}}, "states_at_the_fermi_level_per_eV_per_atom": 0.44, "mean_states_per_eV_per_atom_in_ranges_from_the_fermi_level": {"−1.5 to 0 eV": 1.77, "−0.3 to 0 eV": 0.5, "0 to 0.3 eV": 0.41, "0 to 1.5 eV": 0.37}, "shares_at_the_fermi_level_percent": {"Ni 3d": 62, "In 5p": 17, "Cu 3d": 7, "In 5s": 3, "the rest": 11}, "states_at_the_fermi_level_per_eV_per_atom_of_its_element": {"Ni 3d": 0.55, "Cu 3d": 0.12, "In 5s": 0.053, "In 5p": 0.3}}, "structure": {"origin_choice": 2, "cell": {"a": 4.257, "b": 5.409, "c": 4.487}, "sites": [["Ni", "4e", 0.25, 0.5028, 0.1744], ["Cu", "2a", 0.25, 0.25, 0.7086], ["In", "2b", 0.25, 0.75, 0.6766]], "relaxed_in": "r²SCAN", "starting_structure": "a calculated one from the Alexandria database"}, "ground_state": {"method": "r²SCAN", "program": "our DFT code", "energy_above_hull_meV_per_atom": 52, "magnetic_order": "none"}, "notes_on_the_results": {"notes": ["Within 1.5 eV of the Fermi level the density of states, per eV and atom and averaged over about 0.1 eV, is highest (3.44) at −0.75 eV. It stays above half of that from −2.12 to −0.63 eV, which reaches beyond those 1.5 eV. Within 1.5 eV of the Fermi level it is lowest (0.30) at the upper end of that range.", "The remaining notes are on the crystal's structure and ground state.", "Another structure of this formula, one from Alexandria in space group I4/mmm, lies 6 meV per atom below the crystal."]}, "run_times": {"this_property": ["Our DFT code, r²SCAN single point with density of states (8 atoms, 448 k-points, 2,880-point k-mesh for the density of states): 28 s on 16 vCPUs (AMD EPYC)."]}}